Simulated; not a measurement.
{"formula": "HgZnS2", "space_group": "Pnma", "property": "spin–orbit splittings at the band edges", "method": {"name": "r²SCAN with spin–orbit coupling", "program": "dft", "known_error": "In our tests on 11 semiconductors with no atom heavier than tellurium, r²SCAN's split-off energies were typically 5% under the measured ones (in Carrier and Wei, arXiv:cond-mat/0403409), while its gaps are usually too narrow, and its spin splittings have had only one test against measurement (Sakano et al., arXiv:1205.3005)."}, "notes": ["The bands, and so the gap, were made self-consistent with spin–orbit coupling, with no atom moved.", "The crystal has an inversion, which with time reversal keeps every level twofold, so no band's spins are split.", "The remaining notes are on the crystal's structure and ground state.", "Without spin–orbit coupling, a narrow gap in r²SCAN+rVV10 of a compound of Sb, Te, Hg or Tl can be too wide as well as too narrow."], "caution": "The crystal's structure or ground state is in some doubt; see the notes after the results.", "structure": {"cell": {"a": 6.487, "b": 3.825, "c": 14.087}, "sites": [["Hg", "4c", 0.1294, 0.25, 0.1201], ["Zn", "4c", 0.3162, 0.25, 0.8454], ["S", "4c", 0.1682, 0.25, 0.692], ["S", "4c", 0.2722, 0.25, 0.431]], "relaxed_in": "r²SCAN+rVV10", "starting_structure": "a calculated one from the Alexandria database"}, "values": {"r²SCAN_gap_without_the_coupling_eV": 1.22, "r²SCAN_gap_with_the_coupling_eV": 1.22, "valence_top_at": "Γ", "conduction_bottom_at": "Γ", "valence_spin_splitting_meV": 0, "valence_spin_splitting_coefficient_α_eV_Å": 0, "conduction_spin_splitting_meV": 0, "conduction_spin_splitting_coefficient_α_eV_Å": 0}, "ground_state": {"method": "r²SCAN+rVV10", "program": "dft", "energy_above_hull_meV_per_atom": 81, "magnetic_order": "none"}, "notes_on_the_results": {"notes": ["Without the coupling, neither edge is a threefold level that lies clear of the other bands, so no split-off energy is given.", "The remaining notes are on the crystal's structure and ground state.", "Another structure of this formula, one built by analogy in space group P-4m2, lies 44 meV per atom below the crystal."]}, "run_times": {"this_property": ["r²SCAN single point, 2 runs (16 atoms): 13 s (24 k-points) and 30 s (112 k-points) on 4 vCPUs (Intel Xeon).", "r²SCAN single point with band energies (16 atoms, 24 k-points, bands at 56 k-points): 12 s on 16 vCPUs (Intel Xeon).", "r²SCAN single point with band energies (16 atoms, 24 k-points, bands at 4 k-points): 14 s on 4 vCPUs (Intel Xeon).", "r²SCAN+SOC single point with band energies (16 atoms, 24 k-points, with a search for the band edges over many further k-points): 45 s on 16 vCPUs (Intel Xeon).", "Together these used 19 vCPU-minutes."]}}